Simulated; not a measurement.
{"formula": "Bi2SnSe4", "space_group": "R-3m", "property": "dielectric response", "method": {"name": "r²SCAN perturbation theory for the field, and r²SCAN+rVV10 finite displacements for the vibrations, at 0 K", "program": "dft", "known_error": "In our tests of r²SCAN on salts of Pb or Bi, without spin–orbit coupling, the static permittivity was typically 17% from the measured one and up to 68% (12 crystals), and the electronic permittivity was typically 26% too low where it was over 10 (6 crystals)."}, "notes": ["The indices and the reflectance, at normal incidence, hold well below the gap and above the vibrations, and the polarisability is by Clausius and Mossotti's relation. A single permittivity is a mean over directions, and the single index and the reflectance follow from the mean electronic permittivity. The principal indices are listed lowest first, and the birefringence is their spread.", "Tensors have x along a and y in the plane of a and b, and a Born tensor is that of the atom at its site's listed position, with a row for each direction of the field. An element's sites are numbered in the structure's order.", "The listed frequencies are harmonic, at Γ and transverse, with each degenerate set given once. Stability away from Γ wasn't calculated.", "The remaining notes are on the crystal's structure and ground state.", "The ground state's two gaps alone don't show whether spin–orbit coupling has inverted the bands.", "Without spin–orbit coupling, the gap in r²SCAN+rVV10 of a compound of Pb, Bi or Po can be far wider than the real one, as it is in PbTe and Bi₂Te₃.", "With spin–orbit coupling a gap in r²SCAN+rVV10 is usually too narrow, unless the bands are inverted, so it needn't be nearer the real one than the gap without."], "caution": "Some of these results are doubtful; see the notes after them.", "values": {"static_permittivity": 103, "electronic_permittivity": 18.9, "ionic_permittivity": 84.0, "refractive_index": 4.35, "principal_refractive_indices": [3.762, 4.614, 4.614], "birefringence": 0.852, "reflectance_below_the_gap": 0.392, "electronic_polarisability_Å3_per_formula_unit": 40.7, "static_permittivity_tensor": [[144, 0, 0], [0, 144, 0], [0, 0, 20.6]], "electronic_permittivity_tensor": [[21.3, 0, 0], [0, 21.3, 0], [0, 0, 14.2]], "born_charges_e": [{"site": "Bi", "mean": 5.64, "tensor": [[7.01, 0, 0], [0, 7.01, 0], [0, 0, 2.89]]}, {"site": "Sn", "mean": 4.58, "tensor": [[5.31, 0, 0], [0, 5.31, 0], [0, 0, 3.11]]}, {"site": "Se1", "mean": -3.39, "tensor": [[-4.55, 0, 0], [0, -4.55, 0], [0, 0, -1.06]]}, {"site": "Se2", "mean": -4.54, "tensor": [[-5.12, 0, 0], [0, -5.12, 0], [0, 0, -3.39]]}], "infrared_active_frequencies_cm-1": [56, 61, 99, 133, 140, 174], "permittivity_that_each_adds": [0.26, 80.9, 0.28, 0.77, 1.86, 0.01], "other_optical_frequencies_cm-1": [30, 53, 111, 137, 151, 179], "highest_polar_longitudinal_frequency_cm-1": 175}, "structure": {"cell": {"a": 4.168, "c": 39.7}, "sites": [["Bi", "6c", 0, 0, 0.4265], ["Sn", "3a", 0, 0, 0], ["Se", "6c", 0, 0, 0.1318], ["Se", "6c", 0, 0, 0.2892]], "relaxed_in": "r²SCAN+rVV10", "starting_structure": "a calculated one, made by putting other elements into a structure from the Materials Project or the Crystallography Open Database and relaxing it with the learned potential PET-OMat"}, "ground_state": {"method": "r²SCAN+rVV10", "program": "dft", "energy_above_hull_meV_per_atom": 10, "magnetic_order": "none"}, "notes_on_the_results": {"notes": ["The least direct gap is only 0.57 eV in r²SCAN+rVV10, whose gaps are usually too narrow, and spin–orbit coupling is left out, so the electronic permittivity and the figures that follow from it may be far off.", "Of the 84.0 that the ions add to the mean permittivity, 80.9 comes from the vibration at 61 cm⁻¹ (kinetic energy 63% Se, 19% Sn and 18% Bi). The lowest vibration that adds 0.1 or more is at 56 cm⁻¹ (64% Sn, 25% Bi and 11% Se), and adds 0.26. The polar vibrations' mean frequency, weighted by what each adds and taken over inverse squares, is 62 cm⁻¹.", "The lowest optical vibration's kinetic energy is 82% Bi and 18% Se, and the highest one's 67% Se and 33% Bi.", "Spin–orbit coupling more than halves the gap in r²SCAN+rVV10, so these values, which leave it out, may be far off.", "The structure's symmetry forbids piezoelectricity."]}, "run_times": {"this_property": ["r²SCAN+rVV10 finite-difference Γ-point phonons with their ground state (7 atoms, 196 k-points): 32 s on 16 vCPUs (AMD EPYC).", "r²SCAN DFPT permittivity and Born charges with their ground state (7 atoms, 196 k-points, 392-point k-mesh for the density and further k-points of its own for the field's response): 81 s on 16 vCPUs (AMD EPYC).", "Together these used 30 vCPU-minutes."]}}